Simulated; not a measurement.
{"formula": "Sc4GeC2Sb", "space_group": "P-6m2", "property": "Bader charges", "method": {"name": "r²SCAN, with Bader's analysis of the density", "program": "our DFT code", "known_error": "In our tests on over 100 crystals, our DFT code's and VASP's mean charges of an element differed by 0.01 e in the median, and by about 0.3 e at most, in perchlorates, where our DFT code's match a calculation with all the electrons."}, "notes": ["A Bader charge is not an oxidation state: in a salt it's usually smaller, and in an alloy it also counts how the atoms share the space.", "Our own script averages the atoms' charges, and gives any maximum of the density on a bond between two like atoms of a non-metal or metalloid to those atoms.", "Electrons between the atoms, as in an electride, count as an atom's unless the density has a maximum there.", "The values leave out spin–orbit coupling."], "values": {"mean_charges_e": {"Sc": 1.66, "Ge": -1.23, "C": -2.22, "Sb": -0.98}, "mean_basin_volumes_Å3": {"Sc": 10.6, "Ge": 28.6, "C": 18.0, "Sb": 31.8}}, "structure": {"cell": {"a": 3.374, "c": 14.063}, "sites": [["Sc", "2g", 0, 0, 0.3278], ["Sc", "2h", "1/3", "2/3", 0.1552], ["Ge", "1a", 0, 0, 0], ["C", "2i", "2/3", "1/3", 0.2454], ["Sb", "1d", "1/3", "2/3", 0.5]], "relaxed_in": "r²SCAN", "starting_structure": "a calculated one from the Open Quantum Materials Database"}, "ground_state": {"method": "r²SCAN", "program": "our DFT code", "energy_above_hull_meV_per_atom": 18, "magnetic_order": "none"}, "run_times": {"this_property": ["Our DFT code, r²SCAN single point with Bader charges (8 atoms, 900 k-points): 24 s on 4 vCPUs (AMD EPYC)."]}}